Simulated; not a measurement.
{"series": "Reduction of Sb(V) with 2 × fluoride, at a net charge of q, to Sb(III), with a proton for each electron", "what_changes": "the net charge q, by protons", "about": "These values are gathered from the members' own records, and the series may have further members that aren't given here. A pair of members is compared in the methods that have both. The methods disagree on it if two put it in opposite orders, each by more than any stated margin, and it's otherwise too close to tell if one is within that margin. Signs are counted likewise. A percentage is null where the mean size is within the margin. Agreement between methods doesn't show that they're right.", "quantities": [{"quantity": "standard potential against the hydrogen electrode, in V, with 12 outer waters", "methods_and_checks": ["Single points in def2-TZVPD and SMD water, with any CCSD(T) in a local approximation (DLPNO) and near its basis limit, on B3LYP-D4's structures and vibrations of the lowest forms that a learned potential proposed, at 25 °C. Any CCSD(T) has ωB97M-V's outer waters. All methods share their arrangements, which scatter by about 6 kJ/mol a solute, so small differences between members may be chance. Against 76 potentials that were measured, or follow from measured constants, ωB97M-V's values with 12 outer waters were 0.20 V off on average (34% of their mean size), with a mean error of +0.12. The other methods' average misses were: PBE0-D3(BJ) 0.19, r²SCAN-D4 0.31, CCSD(T) 0.08 (on 12). Between like-charged cases that differ only in the ion or the ligand, the 104 changes were off by 35% of their measured mean size, and 96% of the 83 of 0.2 V or more had the right sign. Within one oxidation state, the 46 changes were off by 14% of their measured mean size, and 100% of the 35 of 0.2 V or more had the right sign. The check of ωB97M-V, whose marks were 0.3 V, 50% and 85%, was passed."], "members": [{"member": "q = −1", "note": "[SbF₂(OH)₄]⁻ + 2 H⁺ + 2 e⁻ ⇌ [SbF₂(OH)₂]⁻ + 2 H₂O.", "ωB97M-V": 0.49, "PBE0-D3(BJ)": 0.56, "r²SCAN-D4": 0.41, "CCSD(T)": 0.42}, {"member": "q = −2", "note": "[SbOF₂(OH)₃]²⁻ + 2 H⁺ + 2 e⁻ ⇌ [SbF₂(OH)₃]²⁻ + H₂O. Its record lists a doubt.", "ωB97M-V": 0.5, "PBE0-D3(BJ)": 0.54, "r²SCAN-D4": 0.41, "CCSD(T)": 0.39}], "agreement": {"margin": 0.05, "all methods": {"on_each_member's_sign": {"agree": 2, "disagree": 0}, "on_each_pair's_order": {"agree": 0, "disagree": 0, "too_close_to_tell": 1}}, "PBE0-D3(BJ) against ωB97M-V": {"on_each_member's_sign": {"agree": 2, "disagree": 0}, "on_each_pair's_order": {"agree": 0, "disagree": 0, "too_close_to_tell": 1}, "mean_difference": 0.055, "mean_absolute_difference_as_percent_of_the_mean_size": 11.1, "mean_absolute_difference_in_changes_between_members_as_percent_of_their_mean_size": null}, "r²SCAN-D4 against ωB97M-V": {"on_each_member's_sign": {"agree": 2, "disagree": 0}, "on_each_pair's_order": {"agree": 0, "disagree": 0, "too_close_to_tell": 1}, "mean_difference": -0.085, "mean_absolute_difference_as_percent_of_the_mean_size": 17.2, "mean_absolute_difference_in_changes_between_members_as_percent_of_their_mean_size": null}, "CCSD(T) against ωB97M-V": {"on_each_member's_sign": {"agree": 2, "disagree": 0}, "on_each_pair's_order": {"agree": 0, "disagree": 0, "too_close_to_tell": 1}, "mean_difference": -0.09, "mean_absolute_difference_as_percent_of_the_mean_size": 18.2, "mean_absolute_difference_in_changes_between_members_as_percent_of_their_mean_size": null}}}, {"quantity": "standard potential against the hydrogen electrode, in V, with no outer waters", "methods_and_checks": ["Single points in def2-TZVPD and SMD water, with any CCSD(T) in a local approximation (DLPNO) and near its basis limit, on B3LYP-D4's structures and vibrations of the lowest forms that a learned potential proposed, at 25 °C. Each species' form was chosen by ωB97M-V, allowing for outer waters, and so needn't be its lowest without them, or in another method. Against 76 potentials that were measured, or follow from measured constants, ωB97M-V's values with no outer waters were 0.47 V off on average (83% of their mean size), with a mean error of +0.43. The other methods' average misses were: PBE0-D3(BJ) 0.36, r²SCAN-D4 0.27, LC-ωPBE-D3(BJ) 0.44, CCSD(T) 0.29 (on 12). Between like-charged cases that differ only in the ion or the ligand, the 104 changes were off by 29% of their measured mean size, and 99% of the 83 of 0.2 V or more had the right sign. Within one oxidation state, the 46 changes were off by 18% of their measured mean size, and 100% of the 35 of 0.2 V or more had the right sign. The check of ωB97M-V, whose marks were 0.3 V, 50% and 85%, was missed."], "members": [{"member": "q = −1", "note": "[SbF₂(OH)₄]⁻ + 2 H⁺ + 2 e⁻ ⇌ [SbF₂(OH)₂]⁻ + 2 H₂O.", "ωB97M-V": 0.53, "PBE0-D3(BJ)": 0.56, "r²SCAN-D4": 0.41, "LC-ωPBE-D3(BJ)": 0.46, "CCSD(T)": 0.46}, {"member": "q = −2", "note": "[SbOF₂(OH)₃]²⁻ + 2 H⁺ + 2 e⁻ ⇌ [SbF₂(OH)₃]²⁻ + H₂O. Its record lists a doubt.", "ωB97M-V": 0.43, "PBE0-D3(BJ)": 0.46, "r²SCAN-D4": 0.32, "LC-ωPBE-D3(BJ)": 0.36, "CCSD(T)": 0.32}], "agreement": {"margin": 0.05, "all methods": {"on_each_member's_sign": {"agree": 2, "disagree": 0}, "on_each_pair's_order": {"agree": 1, "disagree": 0}}, "PBE0-D3(BJ) against ωB97M-V": {"on_each_member's_sign": {"agree": 2, "disagree": 0}, "on_each_pair's_order": {"agree": 1, "disagree": 0}, "mean_difference": 0.03, "mean_absolute_difference_as_percent_of_the_mean_size": 6.3, "mean_absolute_difference_in_changes_between_members_as_percent_of_their_mean_size": 0.0}, "r²SCAN-D4 against ωB97M-V": {"on_each_member's_sign": {"agree": 2, "disagree": 0}, "on_each_pair's_order": {"agree": 1, "disagree": 0}, "mean_difference": -0.115, "mean_absolute_difference_as_percent_of_the_mean_size": 24.0, "mean_absolute_difference_in_changes_between_members_as_percent_of_their_mean_size": 10.0}, "LC-ωPBE-D3(BJ) against ωB97M-V": {"on_each_member's_sign": {"agree": 2, "disagree": 0}, "on_each_pair's_order": {"agree": 1, "disagree": 0}, "mean_difference": -0.07, "mean_absolute_difference_as_percent_of_the_mean_size": 14.6, "mean_absolute_difference_in_changes_between_members_as_percent_of_their_mean_size": 0.0}, "CCSD(T) against ωB97M-V": {"on_each_member's_sign": {"agree": 2, "disagree": 0}, "on_each_pair's_order": {"agree": 1, "disagree": 0}, "mean_difference": -0.09, "mean_absolute_difference_as_percent_of_the_mean_size": 18.8, "mean_absolute_difference_in_changes_between_members_as_percent_of_their_mean_size": 40.0}}}]}